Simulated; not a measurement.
{"formula": "BaBi3Sb", "space_group": "P-1", "property": "electric field gradients and quadrupole couplings", "method": {"name": "r²SCAN+rVV10", "program": "dft", "known_error": "In our tests on 74 crystals, 83 quadrupole couplings of various elements lay typically 10% from the measured ones, and within 25% four times in five, though small ones can be far off."}, "notes": ["The gradients are for atoms at rest. Vzz is the tensor's principal value of largest size. A coupling is the size of eQVzz/h, for the isotope's tabulated quadrupole moment Q (Stone, IAEA, INDC(NDS)-0833, 2021, and for Bi arXiv:2503.19488). A site's number counts its element's sites in the structure's order. The gradients are calculated with harder PAW data than usual, which can change the gradients at elements other than Bi by about a tenth.", "Spin–orbit coupling is left out, which can move the gradients at and beside Bi and Sb. In our tests it moved some heavy elements' by next to nothing, and Bi's in Bi₂Se₃ by over half."], "caution": "Some of these results are doubtful; see the notes after them.", "values": {"sites": {"Ba": {"Vzz_1e21_V_per_m2": -5.33, "asymmetry": 0.75, "isotope": "137Ba", "quadrupole_coupling_size_MHz": 30.4, "highest_NQR_line_MHz": 16.6}, "Bi1": {"Vzz_1e21_V_per_m2": -52.9, "asymmetry": 0.17, "Vzz_axis": "at 83° to its shortest bond (to Sb)", "isotope": "209Bi", "quadrupole_coupling_size_MHz": 540, "highest_NQR_line_MHz": 89.8}, "Bi2": {"Vzz_1e21_V_per_m2": 39.2, "asymmetry": 0.78, "Vzz_axis": "at 31° to its shortest bond (to Bi)", "isotope": "209Bi", "quadrupole_coupling_size_MHz": 400, "highest_NQR_line_MHz": 63.3}, "Bi3": {"Vzz_1e21_V_per_m2": 36.6, "asymmetry": 0.09, "Vzz_axis": "at 56° to its shortest bond (to Bi)", "isotope": "209Bi", "quadrupole_coupling_size_MHz": 373, "highest_NQR_line_MHz": 62.2}, "Sb": {"Vzz_1e21_V_per_m2": -38.6, "asymmetry": 0.35, "isotope": "121Sb", "quadrupole_coupling_size_MHz": 507, "highest_NQR_line_MHz": 149}}}, "structure": {"cell": {"a": 6.499, "b": 6.554, "c": 8.763, "alpha": 76.51, "beta": 75.33, "gamma": 81.2}, "sites": [["Ba", "2i", 0.2449, 0.235, 0.1793], ["Bi", "2i", 0.0376, 0.3065, 0.653], ["Bi", "2i", 0.3254, 0.841, 0.5548], ["Bi", "2i", 0.4558, 0.3713, 0.7396], ["Sb", "2i", 0.1798, 0.8363, -0.0035]], "relaxed_in": "r²SCAN+rVV10", "starting_structure": "a calculated one from the Alexandria database"}, "ground_state": {"method": "r²SCAN+rVV10", "program": "dft", "energy_above_hull_meV_per_atom": 97, "magnetic_order": "none"}, "notes_on_the_results": {"notes": ["By Löwdin's projections, Bi1's p orbital along the axis of Vzz holds 1.22 electrons, and the two across it 0.96 each on average; Bi2's p orbital along the axis of Vzz holds 0.92 electrons, and the two across it 1.10 each on average; Bi3's p orbital along the axis of Vzz holds 0.96 electrons, and the two across it 1.12 each on average. These counts move charge from anions to cations, so they compare only between sites with like neighbours, and to about 0.03 electron. They can explain a change of tens of percent in a gradient, but no smaller one.", "At Ba and Sb, a coarser mesh of k-points may change the gradient by up to a quarter, or by 0.04 × 10²¹ V/m² where it is small.", "The remaining notes are on the crystal's structure and ground state.", "Started from a learned potential's guess instead, DFT relaxes the crystal into another form, with space group P-1 and 35.89 Å³ per atom, which is 16 meV per atom lower, and which the energy above the hull doesn't count."]}, "run_times": {"this_property": ["r²SCAN+rVV10 single point with electric field gradients (10 atoms, 1,280 k-points, 800 eV cutoff): 3.9 min on 32 vCPUs (AMD EPYC).", "r²SCAN+rVV10 single point with electric field gradients (10 atoms, 600 k-points, 800 eV cutoff): 1.7 min on 16 vCPUs (AMD EPYC).", "r²SCAN+rVV10 single point (10 atoms, 280 k-points): 20 s on 16 vCPUs (AMD EPYC).", "Together these used 2.6 vCPU-hours."]}}